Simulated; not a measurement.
{"formula": "CaGaN", "space_group": "P4/nmm", "property": "Seebeck coefficient against doping and temperature", "of": {"carriers": "electrons"}, "method": {"name": "Boltzmann equation at a constant relaxation time, on HSE06's bands with spin–orbit coupling, as our own script fitted them to its levels and r²SCAN's", "program": "The DFT code and BoltzTraP2 26.3.1", "known_error": "In our tests on five undoped semimetals at 300 K, it had the wrong sign in two, and missed the measured coefficients by 8 to 79 μV/K, while it gave another, Fe₂VAl, a false gap of about 1 eV. In later tests with the DFT code on ScAs and WSi₂, whose bands overlap by over 1 eV, it had the right signs, and missed their small coefficients by up to 7 μV/K. Our only test on a doped crystal whose bands overlap by over 0.1 eV in r²SCAN was Cu₃SbSe₄, which is really a semiconductor, and there it missed measured coefficients by up to 370 μV/K."}, "notes": ["Each mass is that of one parabolic band with as many electrons and the same conductivity or Seebeck coefficient. Those are of the electrons alone, and count the undoped crystal's own among them.", "The values without an axis are for grains of all orientations side by side.", "While one sign of carrier conducts, the coefficient depends on how the relaxation time changes with energy, and not on its length. The second set of values has scattering in proportion to the density of states, which in doped crystals missed measurements by more, nearly always falling short, and sometimes had the wrong sign. Among undoped semimetals it had the measured sign in CoSi, NbP, NbAs, TaAs and ScAs, but on r²SCAN's bands not in Fe₂VAl.", "Doping only moves the Fermi level in the static crystal's bands, which is crude at 10²¹ per cm³. Phonon drag and polarons are left out, and whether the crystal can be so doped or so heated isn't calculated."], "caution": "Some of these results are doubtful; see the notes after them.", "values": {"net_doping_per_cm3": [1e+18, 1e+19, 1e+20, 1e+21], "seebeck_coefficient_microvolt_per_K": {"300 K": [-3, -3, -3, -2], "600 K": [-8, -8, -8, -7], "900 K": [-12, -12, -12, -10]}, "seebeck_coefficient_with_scattering_by_density_of_states_microvolt_per_K": {"300 K": [-4, -4, -4, -3], "600 K": [-9, -9, -9, -7], "900 K": [-12, -12, -12, -11]}, "seebeck_coefficient_by_axis_microvolt_per_K": {"a": {"300 K": [-4, -4, -4, -3], "600 K": [-9, -9, -9, -7], "900 K": [-13, -13, -13, -11]}, "c": {"300 K": [3, 3, 3, 3], "600 K": [6, 6, 6, 6], "900 K": [8, 8, 8, 9]}}, "conductivity_over_relaxation_time_1e18_per_ohm_m_s": {"300 K": [410, 420, 420, 440], "600 K": [410, 410, 420, 440], "900 K": [410, 410, 420, 440]}, "conductivity_over_relaxation_time_by_axis_1e18_per_ohm_m_s": {"a": {"300 K": [590, 590, 590, 630], "600 K": [590, 590, 590, 630], "900 K": [590, 590, 590, 630]}, "c": {"300 K": [67, 66, 66, 63], "600 K": [67, 66, 66, 63], "900 K": [66, 66, 66, 63]}}, "undoped_seebeck_coefficient_microvolt_per_K": {"300 K": -3, "600 K": -8, "900 K": -12}, "undoped_seebeck_coefficient_with_scattering_by_density_of_states_microvolt_per_K": {"300 K": -4, "600 K": -9, "900 K": -12}, "undoped_seebeck_coefficient_by_axis_microvolt_per_K": {"a": {"300 K": -4, "600 K": -9, "900 K": -13}, "c": {"300 K": 3, "600 K": 6, "900 K": 8}}, "undoped_conductivity_over_relaxation_time_1e18_per_ohm_m_s": {"300 K": 410, "600 K": 410, "900 K": 410}, "undoped_conductivity_over_relaxation_time_by_axis_1e18_per_ohm_m_s": {"a": {"300 K": 590, "600 K": 590, "900 K": 590}, "c": {"300 K": 67, "600 K": 67, "900 K": 66}}, "undoped_carriers_of_each_sign_per_cm3": {"300 K": 3.2e+21, "600 K": 3.2e+21, "900 K": 3.2e+21}, "fermi_level_above_the_conduction_band_bottom_eV": {"300 K": [1.07, 1.07, 1.08, 1.2], "600 K": [1.07, 1.07, 1.08, 1.2], "900 K": [1.07, 1.07, 1.08, 1.2]}, "conductivity_mass_in_electron_masses": {"300 K": [0.37, 0.38, 0.38, 0.4], "600 K": [0.38, 0.38, 0.38, 0.4], "900 K": [0.38, 0.38, 0.38, 0.4]}, "seebeck_mass_in_electron_masses": {"300 K": [0.58, 0.58, 0.58, 0.53], "600 K": [0.58, 0.58, 0.58, 0.54], "900 K": [0.59, 0.59, 0.59, 0.56]}, "highest_power_factor_over_relaxation_time_1e10_W_per_m_K2_s": {"300 K": 0.81, "600 K": 2.6, "900 K": 6.0}, "doping_at_that_power_factor_per_cm3": {"300 K": 6e+20, "600 K": 1e+17, "900 K": 1e+17}, "seebeck_coefficient_at_that_power_factor_microvolt_per_K": {"300 K": -4, "600 K": -8, "900 K": -12}, "overlap_of_these_bands_eV": 3.78}, "structure": {"origin_choice": 2, "cell": {"a": 3.562, "c": 7.503}, "sites": [["Ca", "2c", 0.25, 0.25, 0.1488], ["Ga", "2c", 0.25, 0.25, 0.5822], ["N", "2c", 0.25, 0.25, 0.8276]], "relaxed_in": "r²SCAN", "starting_structure": "a measured one from the Crystallography Open Database"}, "ground_state": {"method": "r²SCAN", "program": "dft", "energy_above_hull_meV_per_atom": 0, "magnetic_order": "none"}, "notes_on_the_results": {"notes": ["The bands are r²SCAN's, corrected by a fit to HSE06's own levels at 103 k-points. Near the edges the fit misses a point that is left out of it by about 28 meV, on average.", "The bands have an overlap of 3.78 eV, against an overlap of 3.33 eV in r²SCAN with spin–orbit coupling. A narrow gap or an overlap can change much with the method, and these results with it.", "Within 0.3 eV of their bottom, the conduction bands have minima at M (one valley, shared by 2 bands). Valleys with a barrier of under 15 meV between them count as one.", "BoltzTraP2 interpolated the bands from 777 k-points that symmetry leaves distinct, and misses further points in and around the overlap by about 6 meV.", "If the real crystal has a gap, even HSE06 may leave it too narrow or closed, since the structure was relaxed without one, which can move the bonds that set it.", "The undoped crystal's own electrons and holes change the coefficient by 10 μV/K or more up to 10²¹ per cm³ at 300 K, up to 10²¹ at 600 K and up to 10²¹ at 900 K, and the second set's often at heavier doping and lower temperature too. Those values hang on the overlap, and on giving electrons and holes the same relaxation time.", "The undoped values hang on the overlap, and the coefficient above all on the assumption that electrons and holes have the same relaxation time.", "The highest power factor is sought among the dopings of 10¹⁷ to 10²¹ per cm³ that give the coefficient the carriers' own sign, and leave the Fermi level within 0.5 eV of the overlap. At 600 and 900 K it is still rising at one of those limits. At 300, 600 and 900 K its coefficient is under 100 μV/K in size, so the carriers' own conduction of heat would leave a poor thermoelectric."]}, "run_times": {"this_property": ["r²SCAN+SOC single point with band energies, 11 runs (6 atoms, 512 k-points): from 10 s (bands at 50 k-points) to 21 s (bands at 131 k-points) on 16 vCPUs (AMD EPYC), summing to 2.6 min.", "Gaussian-process model of a hybrid's correction to the bands, 5 runs: 1 to 2 s each on 4 vCPUs (AMD EPYC), summing to 7 s.", "HSE06+SOC single point with band energies, 4 runs (6 atoms, 64 k-points, light settings): from 3.5 min (bands at 20 k-points) to 5.4 min (bands at 28 k-points) on 16 vCPUs (AMD EPYC), summing to 16 min.", "BoltzTraP2, band interpolation and Boltzmann transport (6 atoms, 10 bands, 777 irreducible k-points): 32 s on 4 vCPUs (AMD EPYC).", "BoltzTraP2, band interpolation and search for valleys (6 atoms, 10 bands, 777 irreducible k-points): 25 s on 4 vCPUs (AMD EPYC).", "Together these used 5.0 vCPU-hours."]}}